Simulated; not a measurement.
{"formula": "VMnNiPt", "space_group": "Pmmm", "property": "orbital make-up of the electronic states", "method": {"name": "r²SCAN, with Löwdin's projections of the states", "program": "our DFT code", "known_error": "In our tests on 61 crystals, our DFT code and VASP agreed within 0.05 eV on a centre and 1 point on a share nine times in ten, but another choice of orbitals often changes a share by 10 to 60% of itself, and typically moves a centre by 0.1 eV, or by 0.3 for an early metal's d and 0.7 for a metal's p."}, "notes": ["Our DFT code projects the states on free atoms' orbitals, made orthogonal by Löwdin's method, and our own script averages over energy, so counts and shares are approximate.", "A shell's centre is the mean energy of the middle 80% of its filled states, over all its element's atoms, and its marks are the means around their 10% and 90% points. Its count includes its share of the bonds, so a formally empty shell has one too.", "Energies are from the Fermi level, and states are counted down to −12 eV, or −17 for V 3d. A shell may have gaps between its marks, so its centre is a mean and needn't be a level. Weight in a distant band can pull a mark far out, and the centre too.", "Densities of states are of both spins, and are converged to about 5%, except beside narrow peaks and in dips. Those at the Fermi level are averaged over about 0.1 eV, so beside a steep edge they take in its tail.", "The rest of the states lies in shells that aren't named, such as most elements' outer s, or in no orbital, as between the atoms. Most metals' empty p shells aren't projected on, so their neighbours' counts and shares take in part of that weight.", "These states are calculated without spin–orbit coupling, which would split Pt 5d.", "The remaining notes are on the crystal's structure and ground state.", "r²SCAN can give a metal moments that are too large, or that the real one lacks, and can choose the wrong order."], "structure": {"cell": {"a": 3.73, "b": 3.722, "c": 3.786}, "sites": [["V", "1a", 0, 0, 0], ["Mn", "1f", 0.5, 0.5, 0], ["Ni", "1d", 0.5, 0, 0.5], ["Pt", "1g", 0, 0.5, 0.5]], "relaxed_in": "r²SCAN", "starting_structure": "a calculated one from the Alexandria database"}, "values": {"filled_shells": {"V 3d": {"electrons_per_atom": 3.9, "centre_eV": -2.13, "lower_mark_eV": -5.1, "upper_mark_eV": -0.4}, "Mn 3d": {"electrons_per_atom": 5.7, "centre_eV": -2.74, "lower_mark_eV": -4.9, "upper_mark_eV": -1.0}, "Ni 3d": {"electrons_per_atom": 8.8, "centre_eV": -2.03, "lower_mark_eV": -4.0, "upper_mark_eV": -0.9}, "Pt 5d": {"electrons_per_atom": 9.0, "centre_eV": -4.23, "lower_mark_eV": -5.6, "upper_mark_eV": -1.7}}, "states_at_the_fermi_level_per_eV_per_atom": 0.47, "mean_states_per_eV_per_atom_in_ranges_from_the_fermi_level": {"−1.5 to 0 eV": 1.11, "−0.3 to 0 eV": 0.46, "0 to 0.3 eV": 0.5, "0 to 1.5 eV": 0.66}, "shares_at_the_fermi_level_percent": {"V 3d": 55, "Ni 3d": 18, "Mn 3d": 10, "Pt 5d": 7, "the rest": 10}, "states_at_the_fermi_level_per_eV_per_atom_of_its_element": {"V 3d": 1.03, "Mn 3d": 0.18, "Ni 3d": 0.34, "Pt 5d": 0.14}}, "ground_state": {"method": "r²SCAN", "program": "our DFT code", "energy_above_hull_meV_per_atom": 3, "magnetic_order": "ferrimagnetic"}, "repeats": [{"of": "the analysis of the shells", "report": ["Our own script projected VASP's r²SCAN states of our DFT code's structure on free atoms' orbitals, made orthogonal by Löwdin's method, so counts and shares are approximate.", "Filled states per atom, of the shells that this analysis covers, with their centre, and in brackets their mean energies around the 10% and the 90% mark: V 3d, 3.9 electrons at −2.13 eV (−5.05 to −0.42); Mn 3d, 5.7 electrons at −2.74 eV (−4.93 to −0.96); Ni 3d, 8.8 electrons at −2.02 eV (−4.00 to −0.90); Pt 5d, 9.0 electrons at −4.23 eV (−5.62 to −1.66).", "Energies are from the Fermi level, and states are counted down to −12 eV, or −17 for V 3d. A shell may have gaps between its marks, and a little weight in a distant band can pull either one far out."]}, {"of": "the analysis of the Fermi level", "report": ["Our own script projected VASP's r²SCAN states of our DFT code's structure on free atoms' orbitals, made orthogonal by Löwdin's method, so counts and shares are approximate.", "States at the Fermi level, per eV and per atom of each element: V 3d 1.012, Mn 3d 0.179, Ni 3d 0.332 and Pt 5d 0.137. So the states there are 55% V 3d, 10% Mn 3d, 18% Ni 3d, 7% Pt 5d and 10% in other orbitals.", "All the states, of both spins, per eV and atom: 0.463 at the Fermi level. Below it they average 0.456 over 0.3 eV and 1.105 over 1.5 eV, and above it 0.500 and 0.657.", "Within 1.5 eV of the Fermi level, and averaged over about 0.1 eV, that density is highest (1.58) at −1.40 eV. It is lowest (0.45) at −0.10 eV."]}], "notes_on_the_results": {"notes": ["Within 1.5 eV of the Fermi level the density of states, per eV and atom and averaged over about 0.1 eV, is highest (1.57) at −1.40 eV. Within 1.5 eV of the Fermi level it is lowest (0.45) at −0.10 eV."]}, "run_times": {"this_property": ["Our DFT code, r²SCAN single point with density of states (4 atoms, 900 k-points, 5,508-point k-mesh for the density of states, spin-polarised): 31 s on 16 vCPUs (AMD EPYC)."]}}